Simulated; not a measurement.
{"formula": "NpO2(SeO3)", "space_group": "P2_1/m", "property": "magnetic ordering temperature, exchange couplings and magnons", "method": {"name": "r²SCAN+rVV10 fit to collinear orders' energies, with a classical Monte Carlo", "program": "The DFT code and UppASD 6.0.2", "known_error": "Our tests had too few crystals with such spins to give its error."}, "notes": ["These values belong to the calculated collinear order, which may well not be the real one, and another order would have others.", "The couplings are from the energies of collinear orders, with the relaxed crystal held. 17 runs were made, in cells of up to 28 atoms. The k-meshes have 40 to 80 points.", "The Curie–Weiss temperature is much rougher than an ordering temperature, and can have the wrong sign where couplings compete.", "With the same couplings, quantum spins S would have mean-field and Curie–Weiss temperatures (S + 1)/S times as large as these classical ones.", "The remaining notes are on the crystal's structure and ground state.", "A partly filled 5f shell has several states in r²SCAN, and a calculation can end in one that is up to 0.1 eV per atom above the lowest, with another gap and another ranking of the magnetic orders.", "The ground state's moments on neptunium are the spins alone, without the orbital moments that spin–orbit coupling brings. The real moments on neptunium, and their order, may be quite different, or they may vanish.", "r²SCAN puts the filled 5f levels of neptunium too high and the empty ones too low, so the real gap may be much wider than r²SCAN's, as it was by 1.5 to 2 eV in our tests of three dioxides.", "With spin–orbit coupling a gap in r²SCAN+rVV10 is usually too narrow, so it needn't be nearer the real one than the gap without.", "r²SCAN+rVV10 can choose the wrong magnetic order, or give one to a crystal that really has none."], "caution": "The crystal's structure or ground state is in some doubt; see the notes after the results.", "structure": {"cell": {"a": 4.201, "b": 9.259, "c": 5.26, "beta": 91.66}, "sites": [["Np", "2a", 0, 0, 0], ["Se", "2e", 0.4097, 0.25, 0.6718], ["O", "2e", 0.029, 0.25, 0.7792], ["O", "4f", -0.005, 0.596, 0.7136], ["O", "4f", 0.4902, 0.6036, 0.1428]], "relaxed_in": "r²SCAN+rVV10", "starting_structure": "a measured one from the Crystallography Open Database"}, "values": {"neel_temperature_K": null}, "ground_state": {"method": "r²SCAN+rVV10", "program": "dft", "energy_above_hull_meV_per_atom": 0, "magnetic_order": "antiferromagnetic", "kind_of_order_is_decided_in_this_method": false}, "notes_on_the_results": {"notes": ["Because of the f moments of Np, none of the figures below is given as a value.", "They are fitted to E = −Σ J e·e over pairs of unit vectors, so a positive J favours parallel spins. There are 7 couplings, out to 8.1 Å, which take in those of longer bonds. Of the couplings, 1 is too small to tell from none, and taken as none. The fit has no separate term for one bond within that reach. The fit misses the energies by 0.00 meV per spin, where those energies span 0.68 meV per spin. The spins are Np 1.0 μB, by the orders' net moments. Spin–orbit coupling is left out, and the functional describes the f moments of Np badly, so what follows may be far from the truth.", "The chief couplings in meV, each with the first atom's number of such neighbours and how their spins lie: Np–Np −0.14 (2 at 4.20 Å, opposed), +0.18 (2 at 4.63 Å, parallel), +0.01 (2 at 5.26 Å, opposed), −0.02 (4 at 6.25 Å, opposed), −0.01 (4 at 7.01 Å, opposed), 0.00 (4 at 8.09 Å, parallel).", "All of one atom's couplings add up to: Np +0.73 meV. In such a sum each counts as positive where it favours this order. In the model, parallel spins lie 0.38 meV per spin above this order, with the structure held.", "In the model this order is stable against every small turn, so no spiral, canting or other order lies lower.", "In a classical Monte Carlo (UppASD) it orders at 1.7 K, against 2.8 K in mean field. The Curie–Weiss temperature is −0.15 K.", "Magnons, by UppASD's linear spin-wave theory without anisotropy: their band is 2.2 meV wide, and long waves travel at 0.58 km/s in the fastest direction and 0.15 in the slowest.", "The remaining notes are on the crystal's structure and ground state.", "One compound that might be among its lowest competing phases, Np₃O₄(SeO₃)₃ (from the Materials Project, space group Pbca, with 152 atoms in its primitive cell), went uncalculated, so the energy above the hull may be too low.", "The magnetic order is undecided, since the lowest states are too close to rank with confidence.", "The gap depends on the order: in r²SCAN+rVV10 and on the same k-points, another state, with a net moment of 1.0 μB per formula unit, has a gap that is 0.10 eV narrower."]}, "run_times": {"this_property": ["r²SCAN+rVV10 single point, 17 runs (spin-polarised): from 37 s (14 atoms, 80 k-points) to 1.8 min (28 atoms, 40 k-points) on 16 vCPUs (AMD EPYC), summing to 20 min.", "UppASD, classical Heisenberg Monte Carlo temperature scan with the model's ground state and spin waves (4 spins and 36 couplings per cell, supercells of some thousands of spins): 24 s on 16 vCPUs (AMD EPYC).", "Together these used 5.6 vCPU-hours."]}}